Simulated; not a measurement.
{"formula": "NaTl", "space_group": "P6_3/mmc", "property": "orbital make-up of the electronic states", "method": {"name": "r²SCAN, with Löwdin's projections of the states", "program": "our DFT code", "known_error": "In our tests on 61 crystals, our DFT code and VASP agreed within 0.05 eV on a centre and 1 point on a share nine times in ten, but another choice of orbitals often changes a share by 10 to 60% of itself, and typically moves a centre by 0.1 eV, or by 0.3 for an early metal's d and 0.7 for a metal's p."}, "notes": ["Our DFT code projects the states on free atoms' orbitals, made orthogonal by Löwdin's method, and our own script averages over energy, so counts and shares are approximate.", "A shell's centre is the mean energy of the middle 80% of its filled states, over all its element's atoms, and its marks are the means around their 10% and 90% points. Its count includes its share of the bonds, so a formally empty shell has one too.", "Energies are from the Fermi level, and states are counted down to −17 eV. A shell may have gaps between its marks, so its centre is a mean and needn't be a level. Weight in a distant band can pull a mark far out, and the centre too.", "Densities of states are of both spins, and are converged to about 5%, except beside narrow peaks and in dips. Those at the Fermi level are averaged over about 0.1 eV, so beside a steep edge they take in its tail.", "The rest of the states lies in shells that aren't named, such as most elements' outer s, or in no orbital, as between the atoms. Most metals' empty p shells aren't projected on, so their neighbours' counts and shares take in part of that weight.", "These states are calculated without spin–orbit coupling, which would split Tl 6p.", "The remaining notes are on the crystal's structure and ground state.", "A real form can lie above another if it is made at high pressure or temperature. DFT can also misrank two forms, as r²SCAN puts rutile above anatase, and hcp Co above bcc."], "structure": {"cell": {"a": 5.161, "c": 10.276}, "sites": [["Na", "4f", "1/3", "2/3", 0.5797], ["Tl", "2b", 0, 0, 0.25], ["Tl", "2c", "1/3", "2/3", 0.25]], "relaxed_in": "r²SCAN", "starting_structure": "a calculated one from the Materials Project"}, "values": {"filled_shells": {"Tl 6s": {"electrons_per_atom": 1.4, "centre_eV": -6.84, "lower_mark_eV": -8.9, "upper_mark_eV": -3.7}, "Tl 6p": {"electrons_per_atom": 2.3, "centre_eV": -2.3, "lower_mark_eV": -7.0, "upper_mark_eV": -0.6}}, "states_at_the_fermi_level_per_eV_per_atom": 0.17, "mean_states_per_eV_per_atom_in_ranges_from_the_fermi_level": {"−1.5 to 0 eV": 0.36, "−0.3 to 0 eV": 0.12, "0 to 0.3 eV": 0.28, "0 to 1.5 eV": 0.44}, "shares_at_the_fermi_level_percent": {"Tl 6p": 79, "Tl 6s": 10, "the rest": 11}, "states_at_the_fermi_level_per_eV_per_atom_of_its_element": {"Tl 6s": 0.036, "Tl 6p": 0.27}}, "ground_state": {"method": "r²SCAN", "program": "our DFT code", "energy_above_hull_meV_per_atom": 47, "magnetic_order": "none"}, "notes_on_the_results": {"notes": ["Within 1.5 eV of the Fermi level the density of states, per eV and atom and averaged over about 0.1 eV, is highest (0.59) at +0.55 eV. Within 1.5 eV of the Fermi level it is lowest (0.11) at −0.15 eV.", "The remaining notes are on the crystal's structure and ground state.", "The crystal lies 47 meV per atom above another structure of this formula, a measured one (COD 1522845) in space group Fd-3m."]}, "run_times": {"this_property": ["Our DFT code, r²SCAN single point with density of states (8 atoms, 256 k-points, 1,575-point k-mesh for the density of states): 9 s on 16 vCPUs (AMD EPYC)."]}}